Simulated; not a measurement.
{"formula": "ZrTa2C2", "space_group": "Immm", "property": "relaxed structure and formation energy", "method": {"name": "r²SCAN", "program": "dft", "known_error": "On alloys and other crystals with few anions or none in our tests, it missed measured formation enthalpies by 0.05 eV per atom and volumes by 1.5% on average. Its competing phases and elements may have used one too. Put on one zero, their energies agreed within 0.13 meV per atom in nine of ten, but about one magnetic run in fifty ended in another state."}, "notes": ["A learned potential took the relaxation's first steps, and DFT finished it. No distortion of lower symmetry was looked for, except any that an order of spins or orbitals brings, so the crystal may be unstable against one.", "The values with spin–orbit coupling rest on a further run, with no atom moved. All the others leave it out.", "The hull is built from a list of measured and predicted phases of these elements, in the same method. Most of those were relaxed by a learned potential and then loosely by DFT, which in a few left the potential's cell as it was.", "In our tests the cohesive energies of 22 transition metals missed by 0.4 eV per atom on average, and a compound carries its elements' errors in proportion.", "The states at the Fermi level are averaged over about 0.1 eV.", "The formation energy is relative to ω-Zr (lower in r²SCAN than its usual form), bcc Ta and graphite.", "Our list of phases has no other structure of this formula, so none was compared."], "values": {"formation_energy_eV_per_atom": -0.77, "energy_above_hull_meV_per_atom": 50, "cohesive_energy_eV_per_atom": 8.14, "band_gap_eV": 0.0, "states_at_fermi_level_per_eV_per_atom": 0.29, "unenhanced_sommerfeld_coefficient_mJ_per_K2_per_mol_of_atoms": 0.69, "density_g_per_cm3": 11.36, "volume_Å3_per_atom": 13.95, "magnetic_order": "none", "formation_energy_with_spin_orbit_eV_per_atom": -0.772, "band_gap_with_spin_orbit_eV": 0.0, "states_at_fermi_level_with_spin_orbit_per_eV_per_atom": 0.29, "dimensions_of_bonding": 3, "is_polar": false, "nearest_neighbours_Å": {"Ta–C": 2.17, "Zr–C": 2.33}, "neighbours": {"Zr": "4 C at 2.33 Å, 10 Ta (2 at 3.13 and 8 at 3.27 Å) and 2 Zr at 3.24 Å", "Ta": "4 C at 2.17 Å, 7 Ta (4 at 3.00, 2 at 3.24 and 1 at 3.67 Å) and 5 Zr (1 at 3.13 and 4 at 3.27 Å)", "C": "4 Ta at 2.17 Å and 2 Zr at 2.33 Å"}, "lowest_mixture_of_other_formulas": [{"formula": "Ta2C", "space_group": "P-3m1", "share_of_atoms": 0.562, "formation_energy_eV_per_atom": -0.698, "structure_is_from": "the Materials Project"}, {"formula": "Zr5TaC6", "space_group": "C2/m", "share_of_atoms": 0.3, "formation_energy_eV_per_atom": -0.979, "structure_is_from": "Alexandria"}, {"formula": "Zr6C5", "space_group": "C2/m", "share_of_atoms": 0.138, "formation_energy_eV_per_atom": -0.975, "structure_is_from": "Alexandria"}], "energy_above_that_mixture_meV_per_atom": 50}, "structure": {"cell": {"a": 3.236, "b": 4.339, "c": 9.937}, "sites": [["Zr", "2a", 0, 0, 0], ["Ta", "4i", 0, 0, 0.3154], ["C", "4j", 0.5, 0, 0.1694]], "relaxed_in": "r²SCAN", "before_relaxation": {"source": "a calculated one from the Alexandria database", "space_group": "Immm", "cell": {"a": 3.246, "b": 4.362, "c": 9.979}, "sites": [["Zr", "2a", 0, 0, 0], ["Ta", "4i", 0, 0, 0.3156], ["C", "4j", 0.5, 0, 0.1696]]}}, "notes_on_the_results": {"notes": ["No lower state came from starting with parallel spins.", "Its electrons could fill whole bands, but these overlap the next by at least 1.99 eV."]}, "run_times": {"relaxation_and_ground_state": ["The learned potential PET-MAD, first guess at the structure, which DFT may not use (5 atoms): 14 s on 4 vCPUs (Intel Xeon).", "r²SCAN single point, 5 runs (5 atoms): from 6 s (144 k-points, spin-polarised) to 16 s (1,296 k-points) on 4 vCPUs, summing to 54 s.", "r²SCAN relaxation (5 atoms, 540 k-points, 5 steps): 12 s on 4 vCPUs (AMD EPYC).", "r²SCAN relaxation (5 atoms, 1,296 k-points, 5 steps): 7 s on 16 vCPUs (AMD EPYC).", "r²SCAN single point with band energies (5 atoms, 576 k-points, bands at 478 k-points): 13 s on 4 vCPUs (AMD EPYC).", "r²SCAN single point with density of states (5 atoms, 243 k-points, 1,944-point k-mesh for the density of states): 14 s on 4 vCPUs (Intel Xeon).", "r²SCAN+SOC single point with density of states (5 atoms, 243 k-points, 1,944-point k-mesh for the density of states): 10 s on 16 vCPUs (AMD EPYC).", "Together these used 12 vCPU-minutes."]}}